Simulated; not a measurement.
{"formula": "Sr3MoN4", "space_group": "Pbca", "property": "spin–orbit splittings at the band edges", "method": {"name": "r²SCAN with spin–orbit coupling", "program": "dft", "known_error": "In our tests on 11 semiconductors with no atom heavier than tellurium, r²SCAN's split-off energies were typically 5% under the measured ones (in Carrier and Wei, arXiv:cond-mat/0403409), while its gaps are usually too narrow, and its spin splittings have had only one test against measurement (Sakano et al., arXiv:1205.3005)."}, "notes": ["The bands, and so the gap, were made self-consistent with spin–orbit coupling, with no atom moved.", "The crystal has an inversion, which with time reversal keeps every level twofold, so no band's spins are split.", "Coordinates of k are in the reciprocal axes of the conventional cell.", "The remaining notes are on the crystal's structure and ground state.", "The gap in r²SCAN is typically 20 to 30% too narrow, by our tests."], "values": {"r²SCAN_gap_without_the_coupling_eV": 2.6, "r²SCAN_gap_with_the_coupling_eV": 2.6, "valence_top_at": "Γ", "conduction_bottom_at": "near k = (0, 0.25, 0)", "valence_spin_splitting_meV": 0, "valence_spin_splitting_coefficient_α_eV_Å": 0, "conduction_spin_splitting_meV": 0, "conduction_spin_splitting_coefficient_α_eV_Å": 0}, "structure": {"cell": {"a": 9.725, "b": 11.564, "c": 10.504}, "sites": [["Sr", "8c", 0.0271, 0.1032, 0.1254], ["Sr", "8c", 0.1337, 0.6449, 0.027], ["Sr", "8c", 0.1936, 0.116, 0.7119], ["Mo", "8c", 0.1905, 0.1123, 0.3996], ["N", "8c", 0.0583, 0.0074, 0.3422], ["N", "8c", 0.1115, 0.2237, 0.5033], ["N", "8c", 0.1877, 0.531, 0.5042], ["N", "8c", 0.2149, 0.6783, 0.2633]], "relaxed_in": "r²SCAN", "starting_structure": "a measured one from the Crystallography Open Database"}, "ground_state": {"method": "r²SCAN", "program": "dft", "energy_above_hull_meV_per_atom": 0, "magnetic_order": "none"}, "notes_on_the_results": {"notes": ["Without the coupling, neither edge is a threefold level that lies clear of the other bands, so no split-off energy is given."]}, "run_times": {"this_property": ["r²SCAN+SOC single point with band energies (64 atoms, 8 k-points, with a search for the band edges over many further k-points): 1.9 min on 16 vCPUs (AMD EPYC)."]}}